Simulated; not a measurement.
{"formula": "CsPb2Br5", "space_group": "I4/mcm", "property": "the gap and the moments in a hybrid functional", "method": {"name": "a hybrid functional, starting from the crystal as relaxed in r²SCAN+rVV10", "program": "dft", "settings": {"hybrid": "PBE0"}, "run_in": "PBE0", "as_run": ["The DFT code calculated the crystal as relaxed in r²SCAN+rVV10, with no atom moved, in PBE0, which has 25% exact exchange at every range, with the rest of exchange and correlation from PBE."], "in_general": "Bands and any moments are made self-consistent in the hybrid from the ground state's magnetic order, with atoms held and without spin–orbit coupling. The less a crystal screens, the more exact exchange it needs. In our tests against 125 nonmagnetic solids' measured gaps, HSE06 was mostly nearer where PBE0 gave under 5 eV, which averaged 0.5 too wide. PBE0 was nearer above. Beyond 6.5 eV both fell short. The DFT code gives the levels and the moments, and our own scripts find the band edges among them.", "caveats": ["Spin–orbit coupling, which is left out, may narrow this gap. In our tests on 186 insulators with lead, pooled over methods from PBE and r²SCAN to hybrids and G₀W₀, it took 0.3 eV off the gap in the median, and up to 1.4."]}, "notes": ["The DFT code calculated the crystal as relaxed in r²SCAN+rVV10, with no atom moved, in PBE0, which has 25% exact exchange at every range, with the rest of exchange and correlation from PBE."], "structure": {"cell": {"a": 8.452, "c": 14.983}, "sites": [["Cs", "4a", 0, 0, 0.25], ["Pb", "8h", 0.1653, 0.6653, 0], ["Br", "4c", 0, 0, 0], ["Br", "16l", 0.1527, 0.6527, 0.3691]], "relaxed_in": "r²SCAN+rVV10", "starting_structure": "a calculated one from the Materials Project"}, "values": {"band_gap_by_PBE0_in_eV": 4.55}, "notes_on_the_results": {"notes": ["Band gap (PBE0): 4.55 eV, indirect, from a point near k = (0.53, 0, 0.02) to the zone-boundary point k = (0, 0, 1). The least direct gap is 4.80 eV, at a point near k = (0.07, 0.07, 1). Spin–orbit coupling, which is left out, may narrow this gap. In our tests on 186 insulators with lead, pooled over methods from PBE and r²SCAN to hybrids and G₀W₀, it took 0.3 eV off the gap in the median, and up to 1.4. r²SCAN+rVV10's own gap is 3.40 eV, and its least direct gap is 3.63 eV. Here k is in the reciprocal axes of the conventional cell."]}, "run_times": {"this_calculation": ["PBE0 single point with band energies (16 atoms, 16 k-points, bands at 5 k-points): 61 s on 16 vCPUs (Intel Xeon)."]}}